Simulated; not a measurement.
{"formula": "K7O2I2Br", "space_group": "I4/mmm", "property": "Bader charges", "method": {"name": "r²SCAN+rVV10, with Bader's analysis of the density", "program": "our DFT code", "known_error": "In our tests on over 100 crystals, our DFT code's and VASP's mean charges of an element differed by 0.01 e in the median, and by about 0.3 e at most, in perchlorates, where our DFT code's match a calculation with all the electrons."}, "notes": ["A Bader charge is not an oxidation state: in a salt it's usually smaller, and in an alloy it also counts how the atoms share the space.", "Our own script averages the atoms' charges, and gives any maximum of the density on a bond between two like atoms of a non-metal or metalloid to those atoms.", "The values leave out spin–orbit coupling.", "The remaining notes are on the crystal's structure and ground state.", "The gap in r²SCAN+rVV10 is typically 20 to 30% too narrow, by our tests."], "values": {"mean_charges_e": {"K": 0.79, "O": -1.52, "I": -0.83, "Br": -0.85}, "mean_basin_volumes_Å3": {"K": 22.2, "O": 20.8, "I": 61.4, "Br": 48.4}}, "structure": {"cell": {"a": 5.188, "c": 27.531}, "sites": [["K", "2a", 0, 0, 0], ["K", "4e", 0, 0, 0.1866], ["K", "8g", 0, 0.5, 0.0914], ["O", "4e", 0, 0, 0.0941], ["I", "4e", 0, 0, 0.3157], ["Br", "2b", 0, 0, 0.5]], "relaxed_in": "r²SCAN+rVV10", "starting_structure": "a calculated one from the Alexandria database"}, "ground_state": {"method": "r²SCAN+rVV10", "program": "our DFT code", "energy_above_hull_meV_per_atom": 5, "magnetic_order": "none"}, "run_times": {"this_property": ["Our DFT code, r²SCAN+rVV10 single point with Bader charges (12 atoms, 100 k-points): 23 s on 4 vCPUs (Intel Xeon)."]}}